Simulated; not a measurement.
{"formula": "MnSeO4·5H2O", "space_group": "P-1", "property": "surface energy and band edges", "of": {"face": "(0 1 1)", "termination": "O (out of OH), with half a plane of H at 0.12 Å, H (out of OH) at 0.25 Å and H at 0.59 Å beneath it as cut"}, "method": {"name": "r²SCAN+U+rVV10 (U = 1.7 eV on Mn) on a slab, with HSE06 for the band edges that are marked so", "program": "dft", "known_error": "Magnets with a gap are untested, and on ten faces of other crystals ionisation energies were on average 0.8 eV too low in r²SCAN and 0.4 eV off in HSE06, and up to 1.7 and 1.1 too low. No slab in those tests had a U."}, "notes": ["The slab was started in the crystal's magnetic order, and no other was tried at the face.", "Layers, chains or molecules can stay where the learned potential left them, with forces under the limit, so the outer atoms' moves are unsure.", "The moments are sizes, for each element's outermost atoms, however deep those lie. Each is within a sphere whose radius is about 0.4 of its atom's shortest bond, so a change in that bond at the face changes the value by that alone.", "The cut isn't flat, but goes round some atoms.", "The cut breaks only hydrogen bonds, 11.7 H···O (1.70 to 1.84 Å) per nm², for the two new faces together.", "With a U, the d or f electrons at a face may have several states, and no other was sought.", "The slab is bare and stoichiometric. A learned potential (PET-OMat) chose its cut and starting positions, from which r²SCAN+U+rVV10 relaxed it, with its middle held. A reconstruction may have been missed.", "The remaining notes are on the crystal's structure and ground state.", "In our tests on oxides of divalent Mn or Ni, the gap in r²SCAN with a U was mostly too narrow, by up to 1.8 eV.", "r²SCAN+U+rVV10 can choose the wrong magnetic order, or give one to a crystal that really has none."], "caution": "Some of these results are doubtful; see the notes after them.", "values": {"surface_energy_J_per_m2": 0.32, "ionisation_energy_eV": 6.07, "electron_affinity_eV": 3.29, "ionisation_energy_hse06_eV": 6.85, "electron_affinity_hse06_eV": 2.79, "gap_at_face_eV": 2.78, "tensile_surface_stress_averaged_over_directions_N_per_m": 0.4, "outer_atoms_move_out_from_slab_middle_A": {"O": -0.14}, "moment_within_spheres_of_topmost_atoms_μB": {"Mn": 4.25}, "their_moment_within_spheres_in_the_crystal_μB": {"Mn": 4.25}}, "structure": {"cell": {"a": 6.235, "b": 6.333, "c": 10.614, "alpha": 76.39, "beta": 82.23, "gamma": 70.71}, "sites": [["Mn", "1a", 0, 0, 0], ["Mn", "1g", 0, 0.5, 0.5], ["H", "2i", 0.103, 0.3219, 0.0973], ["H", "2i", 0.1304, 0.1481, 0.7102], ["H", "2i", 0.1656, 0.6207, 0.8774], ["H", "2i", 0.2231, 0.8012, 0.5112], ["H", "2i", 0.2526, 0.6203, 0.6442], ["H", "2i", 0.2621, 0.9362, 0.2977], ["H", "2i", 0.2955, 0.1089, 0.3702], ["H", "2i", 0.3592, 0.1518, 0.6301], ["H", "2i", 0.3599, 0.1739, 0.8678], ["H", "2i", 0.447, 0.901, 0.8911], ["Se", "2i", 0.3573, 0.5244, 0.211], ["O", "2i", 0.0275, 0.7285, 0.9088], ["O", "2i", 0.1491, 0.7033, 0.5752], ["O", "2i", 0.174, 0.7841, 0.1757], ["O", "2i", 0.1947, 0.1879, 0.6229], ["O", "2i", 0.2918, 0.4038, 0.3604], ["O", "2i", 0.3146, 0.0354, 0.8986], ["O", "2i", 0.3402, 0.9462, 0.3685], ["O", "2i", 0.3538, 0.367, 0.1092], ["O", "2i", 0.3866, 0.4498, 0.7933]], "relaxed_in": "r²SCAN+U+rVV10 (U = 1.7 eV on Mn)", "starting_structure": "a measured one from the Crystallography Open Database", "slab": {"atoms": 126, "thickness_A": 16.8, "surface_cell": {"a": 6.23, "b": 11.01, "gamma": 86.6}}}, "ground_state": {"method": "r²SCAN+U+rVV10", "program": "dft", "energy_above_hull_meV_per_atom": 14, "magnetic_order": "ferromagnetic", "kind_of_order_is_decided_in_this_method": false}, "notes_on_the_results": {"notes": ["Relaxing moves H atoms by up to 1.2 Å, so the values are of a face that has rearranged, and may no longer end as it was cut.", "The remaining notes are on the crystal's structure and ground state.", "The magnetic order is undecided, since the lowest states are too close to rank with confidence.", "The gap depends on the order: in r²SCAN+U+rVV10 and on the same k-points, another state, with opposed spins and no net moment, has a gap that is 0.08 eV wider."]}, "run_times": {"this_property": ["The learned potential PET-OMat, first guess at the structure, which DFT may not use (42 atoms): 16 s on 4 vCPUs (AMD EPYC).", "The learned potential PET-OMat, screening and relaxations of candidate slabs, 4 runs: from 4.7 min (at most 96 atoms, 1 face) to 15 min (at most 200 atoms, 8 faces) on 16 vCPUs, summing to 41 min.", "r²SCAN+U+rVV10 relaxation in a fixed cell, 6 runs (6 k-points, spin-polarised, cell with vacuum): from 99 s (126 atoms, 6 steps) to 5.3 min (210 atoms, 7 steps) on 16 vCPUs (Intel Xeon), summing to 18 min.", "r²SCAN+U+rVV10 single point, 12 runs (spin-polarised): from 15 s (42 atoms, 40 k-points) to 7.7 min (210 atoms, 8 k-points, cell with vacuum) on 16 vCPUs, summing to 18 min.", "r²SCAN+U+rVV10 single point with band energies, 4 runs (spin-polarised): from 16 s (42 atoms, 24 k-points, bands at 1 k-point) to 9.7 min (210 atoms, 8 k-points, bands at 17 k-points, cell with vacuum) on 16 vCPUs (Intel Xeon), summing to 17 min.", "HSE06 single point, 4 runs (spin-polarised): from 42 s (42 atoms, 24 k-points) to 3.3 min (84 atoms, 4 k-points, cell with vacuum) on 16 vCPUs (Intel Xeon), summing to 9.3 min.", "Together these used 28 vCPU-hours.", "These runs were for 3 cuts of its faces together."]}}